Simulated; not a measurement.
{"film": "Mo", "face": "Mo(321)", "precursor": "MoH2Cp2", "co_reactants": ["O2"], "abbreviations": {"CpH": "cyclopentadiene, C5H6", "Cp": "cyclopentadienyl, C5H5"}, "about": "A calculated cycle of thermal atomic layer deposition (ALD), in growth on one face of the film itself, so it says nothing of nucleation on another material. Its values are calculated, and use a measurement only where they say so. The precursor and the process may never have been tried, and volatility wasn't calculated. * marks an adsorbed species, (g) a gas and (s) a solid. Formulas show which atoms are joined, and no multiple bonds.", "caveat": "In rev-vdW-DF2's tests of this slab with Cl, CO and an adatom, a finer k-mesh than the energies' moved an energy of adsorption by up to 0.02 eV (0.9%), a wider cell (where the site was the same) by 0.010 eV (0.5%), and more held layers by 0.007 eV (0.4%), where the percentages are of those energies' mean size.", "series": ["Thermal ALD on Mo(321) with O2, in which the metal's precursor changes", "Thermal ALD on Mo(321) from MoH2Cp2, in which the co-reactant changes", "Thermal ALD from MoH2Cp2 and O2, in which the film or its face changes"], "conditions": "MoH2Cp2 at 10 Pa for 2 s, then O2 at 100 Pa for 10 s, each followed by 5 s in vacuum.", "method": {"slab": "The slab was cut from the crystal at rev-vdW-DF2's lattice (a = 3.149 Å), and is 8.2 Å thick, with its lowest 45% of atoms held. It has narrow (110) terraces, between close-packed steps.", "dft": "Plane-wave PAW DFT in our DFT code. Each adsorbed fragment and each step was calculated alone on a slab about 11 to 14 Å wide. Learned potentials proposed poses and paths, and rev-vdW-DF2 gave the structures and the adsorbates' harmonic vibrations. r²SCAN+rVV10, optB88-vdW and RPBE are single points on those. optB88-vdW is close kin to rev-vdW-DF2, so their agreement shows little. RPBE has no dispersion, and can leave a molecule unbound on those structures, which acts as a false barrier to its landing, so its kinetics means little for bulky precursors.", "network": "The steps were listed by rule: the loss of each ligand, the scissions of small fragments, chosen transfers of H and of ligands, and the ways to volatile products. A step outside that list may be faster. A metal complex or silane that any of our cycles doses is taken only in the pose in which it lands, even where a step makes it on the face. Some have a form that is lower by 0.2 to about 2 eV, so such a step can be far too slow. A larger ligand breaks down only by the one or two routes that a rough search with the learned potential PET-MAD found easiest, and takes H in one order. That choice matters: for one Ru precursor, adding other cycles' carbon fragments cut the growth 7 to 600 times, and the precursor's own deposition thousands of times.", "rates": "Harmonic transition-state theory, on the adsorbates' own modes less a saddle's lowest, with those under 50 cm⁻¹ raised to that, and ideal gases with their full entropy. There's no tunnelling, and equivalent paths count once. Diffusion and a molecule's landing in its adsorbed state are assumed to have no barrier. An atom joins or leaves a solid, with no barrier, as a bare adatom. On a flat face a lone one usually lies well above the solid, so the last ligand may leave more easily at a real step or island. A metal atom can also do so with one of the face's O, as at a kink, and in a further run with one halogen. Either can give etching, which may or may not be real. Where DFT's layers of a compound film's own elements, or of Al or Zn, gather into islands, atoms also pass straight between those and the solids, which can speed etching as well as growth, though a step's values are a lone adatom's. Other atoms first have to leave theirs.", "simulation": "Our own mean-field rate equations, with 15 sites a nm² and nothing fitted to measurements, ran from the clean face for up to 100 cycles. Residues can go on building up for thousands, so even a growth that isn't marked as still changing may later fall, or stop. By-products never return, one with a metal, Si or B but no C or H leaves no faster than its vapour pressure in that functional allows (where it isn't also a reactant, and the calculated solids and 100 Pa of O2 can make it up; RPBE's is often many powers of ten above the others', and can give false etching), and the face keeps its structure. In a cycle, residues stay on top and block the face, and a solid that their chemical potentials favour is only noted. The precursor was also run by itself, on the steps that all its cycles on this face share, and once more with its metal's carbides, nitrides, oxides and phosphides free to grow and one atomic layer of the film within reach. Any carbon of its own can also become graphite, with no barrier, in a third such run, and in no other. In those three its own O, and its N except on a nitride, are crowded as its other fragments are. No other solid has a surface of its own, so the model can miss the growth of an oxide that ends a real window. The cycles ended sooner only where they repeated exactly, or were very slow to integrate. Any others are marked as still changing if their deposit varied by over 5% plus 0.005 atoms a nm² in the last 30, unless they swing. A swing's mean can depend on the time steps. Bare foreign adatoms that are under 1e-20 a site name no solid, unless the face also holds islands of them, or bare carbon chains.", "crowding": "A fragment's binding weakens as in DFT's layers of it, or of one with the same two or more atoms other than H, and steeply beyond the densest, which a small cell can make too sharp for a large ligand. Any other, and NH3, is raised by the layer's spreading pressure times its van der Waals footprint, and if it's volatile by at most its binding. Any attraction in DFT's layers is left out, unless single atoms gather into islands. A gas with a calculated vapour pressure counts as volatile above 1e-4 Pa, a sharp switch that can itself start or stop the growth. Only this cycle's own layers lend their curves, so another cycle on this face may crowd the same fragment differently. A molecule that may lie on top of the layer takes almost no room, so one that evaporates slowly can pile up past a layer. A metal complex's saddle is raised as its reactants are, and any other by the mean of its two sides. There are no hydrogen bonds between unlike species, so NH3 and H2O are hindered too much. In 5678 of our rev-vdW-DF2 calculations of a fragment or a saddle in a layer of another, made after this rule was chosen, the mean rise was 0.52 eV, and 0.80 eV by this rule, whose mean error was 0.50 eV (77% of the rises' mean size). 40% of those layers were of O, CO, Cl or F, and 75% on pure metals. A full layer can jam, since a step's products need their whole size in it, which can give a false lack of growth. Growth can be very sensitive to those sizes: making one residue 7% smaller cut one cycle's a hundredfold, and giving fragments that differ only in H their own sizes, in place of one, moved some onsets by over 200 K, in several functionals alike. The model also assumes that H crowds only H, that bare metal atoms crowd only each other, that a co-reactant's own O, N, halogen, Si, B, Al or Zn species crowd only each other (but for O beside a halide or oxide precursor), and that all the rest crowd each other. In DFT's layers those groups do crowd each other. The assumption stands in for a real layer's defects and for reactions on top of it, so the groups' amounts can add up to more than a real face holds. One further run has a single group. Where a layer was calculated in two cells, and its lone fragment binds more strongly in the wider one than in the narrower, that gain is left out, as is any smaller repulsion."}, "checks_against_measurements": ["This model missed our pass mark against published processes (70% of each outcome right, and temperatures within 50 K, better than guessing their median and 75% in order). So did an earlier version, whose cases guided its changes. It ran at its own doses, on flat faces, and is fitted to no case, but wasn't built blind to any. Growth counted, self-limited or not, at any temperature that the paper tried, unless one foreign solid stayed favoured. The figures are rev-vdW-DF2's. Its new cases are too few for a pass. Of 6 processes that grew the metal, it grew it in 3, but all of those are just old cases with one more dose. In 6 that grew an oxide or a nitride, it grew no metal, but nothing else either. For 7 precursors, its temperatures of decomposition were a mean 219 K from the published ones (42% of the absolute temperature; +162 K with its sign), or 120 K (23%; +40 K) if their carbon can become graphite, against 85 K for guessing their median. Many of the published ones are only upper bounds, and one is disputed. On the old cases, which are no test of the changes, it grew the metal in 19 of the 24 that did (RPBE in 4, and rev-vdW-DF2 in 2 if every adsorbate crowds every other), and wrongly in 3 of the 11 that didn't. It was off by 78 K (16%; +58 K) in 18 lowest reported temperatures of growth, against 47 K for guessing, and by 267 K (50%; +255 K) in 8 of decomposition, or 126 K (24%; +37 K) with graphite, against 86 K. Temperatures outside 50 to 650 °C count as those ends, and without graphite 9 of the 15 precursors didn't decompose below 650 °C. Most of the processes that grew the metal burn the ligands of Ru, Rh or Ir, and none confirms the model's growth from a chloride, or of a silicide or an aluminide.", "The model also missed our pass mark on published processes for Co, Cu, Ni, Pt, W and four nitrides, with no silicide or aluminide among them. They were listed beforehand, but the model was then changed after runs on closely related cycles, and a few weren't calculated. In rev-vdW-DF2 it grew the metal in 13 of 15 that did (7 if every adsorbate crowds every other, and 4 in RPBE), though two of those were only a Cu precursor's own decomposition. The count stayed at 13 until more of nitrogen's steps were added, which made it 14, but that came after these results had been seen, so the gain is no test. It grew the metal in just 2 of 12 more that had been set aside as poorer tests. It grew a conducting nitride in 2 of 10 that did, and only from 450 °C. Of 28 that gave an oxide, another nitride or nothing, it wrongly grew the conductor in 11 (4 with that crowding), and nothing in 14. With O₂ or O₃ as the only co-reactant, all 12 processes of Co, Cu, Ni and W really gave oxides, but it gave the metal in 7. It was off by a mean 122 K (23% of the absolute temperature; +89 K with its sign) in 11 lowest reported temperatures of growth, most of all on the nitrides, against 79 K for guessing their median. In 11 temperatures of decomposition, many only bounds and none on Cu or Ni, it was off by 264 K (51%; +264 K), or 135 K (26%; +84 K) with graphite, against 66 K. Those figures count as 650 °C the 2 that didn't grow below that, and the 7 that didn't decompose (1 with graphite).", "Against the tabulated enthalpies of 26 whole reactions of 12 precursors (halides, carbonyls and RuO₄), for each molecule of precursor, the mean absolute error was 1.57 eV (47% of the mean size) in rev-vdW-DF2, 1.59 (47%) in r²SCAN+rVV10, 1.94 (57%) in optB88-vdW and 1.76 (52%) in RPBE. Every one was too far uphill in every method, so the methods' spread doesn't show this error. VASP repeated three of them in all but RPBE, and was a further 0.05 to 0.36 eV uphill (2% to 13% of the error). In rev-vdW-DF2, 93 differences between them of over 0.3 eV (5.1 on average) were 15% off, and 95% had the right sign. So rev-vdW-DF2 missed our pass mark (0.5 eV and 15%). For 3 that burn two precursors' ligands, the mean absolute error was 5.53 eV (8.9% of the mean size) in rev-vdW-DF2, 4.46 (7.1%) in r²SCAN+rVV10, 5.67 (9.1%) in optB88-vdW and 4.88 (7.8%) in RPBE. So rev-vdW-DF2 missed our pass mark (the same).", "Against 15 barriers of small molecules on Ru, Rh, Ir and NiAl, derived from measurements (three are those of functionals that match molecular beams, one of them RPBE), the mean absolute error was 0.41 eV (46% of the mean size) in rev-vdW-DF2, 0.50 (55%) in r²SCAN+rVV10, 0.35 (39%) in optB88-vdW and 0.16 (18%) in RPBE. On average rev-vdW-DF2 put the 7 from the gas 0.56 eV (77%) too low, the 5 splittings on the surface 0.29 eV (31%) too low and the 3 recombinations 0.28 eV (22%) too high. In rev-vdW-DF2, 29 differences between them of over 0.2 eV (0.87 on average) were 58% off, and 86% had the right sign. So rev-vdW-DF2 missed our pass mark (0.2 eV and 25%, with differences under 50% off and 85% right in sign). RPBE met it. Trends between faces are barely tested. No measured case had a halogen, a precursor or a large ligand, or was on Mo or a silicide.", "Against 9 binding energies of H, O and small molecules on Ru, Rh and Ir, derived from measurements, the mean absolute error was 0.33 eV (29% of the mean size) in rev-vdW-DF2, 0.49 (43%) in r²SCAN+rVV10, 0.33 (29%) in optB88-vdW and 0.29 (25%) in RPBE. In rev-vdW-DF2, all of them were too strong. RPBE's error is mostly that of NH₃ and two alkanes, which it binds too weakly or not at all. In rev-vdW-DF2, 7 differences between them of over 0.2 eV (0.61 on average) were 25% off, and 100% had the right sign. So rev-vdW-DF2 missed our pass mark (0.2 eV and 25%, with differences under 50% off and 85% right in sign). Trends between faces are barely tested. No measured case had a halogen, a precursor or a large ligand, or was on Mo or a compound."], "this_network": {"fragments": 74, "steps": {"with a saddle": 128, "with no saddle on their lowest proposed path": 3, "with an estimated top": 6, "left out for want of a value": 1}, "layers": 13, "left_out": ["MoH2Cp2* + H* → MoHCp2* + H2*"]}, "how_steps_are_given": "Each functional's list is the reaction energy and the barrier (electronic, in eV), and log10 of the rate constant per second at 200, 300 and 400 °C. All are for the bare face, and count from reactants that lie apart, so crowding changes them. A rate is the constant times each reactant's coverage, and a landing's is for one site at its dose's pressure. The bonds and the prefactor are rev-vdW-DF2's, and the prefactor goes with the electronic barrier at 300 °C. The lists of fastest steps rank only scissions, chosen transfers and desorption, and not additions or most other reverse steps, which may be faster.", "cycle": {"simulation": "rev-vdW-DF2's at 350 °C", "outcome": "self-limited growth", "its last cycle's balance for each Mo atom, to two figures, without traces but with side reactions, which an endless supply of gas can make huge": "MoH2Cp2(g) + 7.7 O2(g) → Mo(s) + 0.088 CpH(g) + 5.8 CO2(g) + 3.8 CO(g) + 5.7 H2(g)", "route": "One closed route along that cycle's net flows, for one unit of Mo. Others run beside it, so its net reaction needn't be the balance.", "net": {"reaction": "MoH2Cp2(g) + 10 O2(g) → Mo(s) + 10 CO2(g) + 6 H2(g)", "electronic energy, and free energy at 200, 300 and 400 °C with each gas at 1 bar, in eV": {"rev-vdW-DF2": [-40.46, -43.71, -44.26, -44.83], "r²SCAN+rVV10": [-39.61, -42.85, -43.41, -43.98], "optB88-vdW": [-40.76, -44.01, -44.56, -45.13], "RPBE": [-40.15, -43.39, -43.94, -44.52]}, "agreement": "The functionals agree on the sign at 300 °C, where they differ by up to 1.15 eV, or 3% of its mean size.", "by_other_methods": {"about": "Enthalpy at 298 K, partly from measurement. The gases and the solid's free atoms are in each method, in Gaussians, with rev-vdW-DF2's vibrations. The atoms condense by their elements' measured enthalpies of sublimation (CRC Handbook, 2000), and a compound forms from its elements in rev-vdW-DF2. It has no spin–orbit coupling, whose lowering of a heavy atom would put deposition further downhill. No rate or simulation uses it. Against the tabulated enthalpies of 12 reductions of gaseous halides and oxides by H₂, the mean absolute error was 0.46 eV (20% of the mean size) in ωB97M-V, 0.55 (23%) in ωB97M(2) and 0.35 (15%) in CCSD(T). So ωB97M-V missed our pass mark (0.5 eV and 15%). On the 26 reactions by which the slabs' methods were checked, the mean absolute error was 0.72 eV (21% of the mean size) in ωB97M-V, 0.85 (25%) in ωB97M(2) and 0.32 (9.4%) in CCSD(T). On the 3 that burn ligands, the mean absolute error was 1.68 eV (2.7% of the mean size) in ωB97M-V, 1.68 (2.7%) in ωB97M(2) and 0.32 (2.1%) in CCSD(T) (on the 1 that gave a value). No scored case had Rh or Ir.", "enthalpy_at_25_°C_eV": {"CCSD(T)": -43.29, "ωB97M-V": -42.78, "ωB97M(2)": -42.6}}}, "doses": [{"dose": "MoH2Cp2", "sum": "MoH2Cp2(g) → Mo(s) + 6 H2(g) + 5 C2*", "steps": [{"step": "MoH2Cp2(g) → MoH2Cp2*", "rev-vdW-DF2": [-4.55, 0.0, 3.7, 3.7, 3.7], "r²SCAN+rVV10": [-5.07, 0.0, 3.7, 3.7, 3.7], "optB88-vdW": [-4.32, 0.0, 3.7, 3.7, 3.7], "RPBE": [-2.2, 0.0, 3.7, 3.7, 3.7]}, {"step": "MoH2Cp2* → MoH2(Cp)* + (Cp)*", "rev-vdW-DF2": [-1.69, 0.01, 12.4, 12.5, 12.5], "r²SCAN+rVV10": [-1.85, 0.0, 12.5, 12.6, 12.6], "optB88-vdW": [-1.55, 0.0, 12.8, 12.8, 12.7], "RPBE": [-1.5, 0.0, 13.0, 13.0, 12.9], "bonds_at_the_saddle": "Mo–C 2.85 Å", "log10_prefactor": 12.6}, {"step": "MoH2(Cp)* → MoH(Cp)* + H*", "rev-vdW-DF2": [-0.13, 0.26, 10.7, 11.1, 11.5], "r²SCAN+rVV10": [-0.17, 0.28, 10.4, 10.9, 11.3], "optB88-vdW": [-0.17, 0.26, 10.6, 11.1, 11.4], "RPBE": [-0.21, 0.26, 10.6, 11.1, 11.4], "bonds_at_the_saddle": "Mo–H 3.14 Å", "log10_prefactor": 13.4}, {"step": "MoH(Cp)* → Mo(Cp)* + H*", "rev-vdW-DF2": [-0.07, 0.18, 12.0, 12.2, 12.4], "r²SCAN+rVV10": [-0.07, 0.18, 11.9, 12.2, 12.4], "optB88-vdW": [-0.09, 0.18, 12.0, 12.2, 12.4], "RPBE": [-0.11, 0.16, 12.2, 12.4, 12.6], "bonds_at_the_saddle": "Mo–H 2.37 Å", "log10_prefactor": 13.8}, {"step": "Mo(Cp)* → Mo(cyclo[CCHCHCHCH])* + H*", "rev-vdW-DF2": [-0.52, 0.48, 9.5, 10.2, 10.7], "r²SCAN+rVV10": [-0.58, 0.54, 8.8, 9.7, 10.2], "optB88-vdW": [-0.55, 0.51, 9.2, 9.9, 10.5], "RPBE": [-0.54, 0.54, 8.9, 9.7, 10.3], "bonds_at_the_saddle": "C–H 1.61 Å", "log10_prefactor": 14.4}, {"step": "Mo(cyclo[CCHCHCHCH])* → Mo* + cyclo[CCHCHCHCH]*", "rev-vdW-DF2": [0.09, 0.52, 6.5, 7.6, 8.4], "r²SCAN+rVV10": [0.08, 0.54, 6.3, 7.5, 8.3], "optB88-vdW": [-0.08, 0.36, 8.2, 9.0, 9.6], "RPBE": [-0.39, 0.11, 10.9, 11.3, 11.5], "bonds_at_the_saddle": "Mo–C 2.69 Å", "log10_prefactor": 12.2}, {"step": "(Cp)* → cyclo[CCHCHCHCH]* + H*", "rev-vdW-DF2": [-0.28, 0.66, 6.9, 8.0, 8.7], "r²SCAN+rVV10": [-0.35, 0.7, 6.6, 7.7, 8.4], "optB88-vdW": [-0.29, 0.69, 6.7, 7.7, 8.5], "RPBE": [-0.28, 0.68, 6.7, 7.8, 8.6], "bonds_at_the_saddle": "C–H 1.63 Å", "log10_prefactor": 13.8}, {"step": "cyclo[CCHCHCHCH]* → CHCHCHCHC*", "times": "2", "rev-vdW-DF2": [-0.5, 1.06, 3.4, 5.1, 6.3], "r²SCAN+rVV10": [-0.57, 1.11, 2.9, 4.7, 6.0], "optB88-vdW": [-0.32, 1.24, 1.4, 3.5, 4.9], "RPBE": [0.07, 1.59, -2.3, 0.4, 2.3], "bonds_at_the_saddle": "C–C 1.92 Å", "log10_prefactor": 14.4}, {"step": "CHCHCHCHC* → CHCHC* + C2H2*", "times": "2", "rev-vdW-DF2": [-0.55, 0.79, 5.2, 6.6, 7.6], "r²SCAN+rVV10": [-0.65, 0.81, 5.0, 6.4, 7.4], "optB88-vdW": [-0.61, 0.78, 5.3, 6.7, 7.6], "RPBE": [-0.88, 0.73, 5.9, 7.2, 8.1], "bonds_at_the_saddle": "C–C 1.94 Å", "log10_prefactor": 13.6}, {"step": "CHCHC* → CHC* + CH*", "times": "2", "rev-vdW-DF2": [-0.34, 0.89, 4.5, 6.1, 7.2], "r²SCAN+rVV10": [-0.42, 0.95, 3.9, 5.5, 6.7], "optB88-vdW": [-0.24, 1.05, 2.9, 4.7, 6.0], "RPBE": [-0.14, 1.14, 2.0, 3.9, 5.4], "bonds_at_the_saddle": "C–C 1.87 Å", "log10_prefactor": 13.9}, {"step": "C2H2* → CHC* + H*", "times": "2", "rev-vdW-DF2": [-0.31, 0.71, 7.3, 8.4, 9.2], "r²SCAN+rVV10": [-0.37, 0.75, 6.9, 8.1, 8.9], "optB88-vdW": [-0.28, 0.79, 6.4, 7.7, 8.6], "RPBE": [-0.19, 0.89, 5.4, 6.8, 7.9], "bonds_at_the_saddle": "C–H 1.55 Å", "log10_prefactor": 14.6}, {"step": "CHC* → C2* + H*", "times": "4", "rev-vdW-DF2": [-0.21, 0.73, 6.6, 7.7, 8.6], "r²SCAN+rVV10": [-0.31, 0.73, 6.5, 7.7, 8.5], "optB88-vdW": [-0.24, 0.76, 6.2, 7.4, 8.3], "RPBE": [-0.24, 0.77, 6.1, 7.3, 8.2], "bonds_at_the_saddle": "C–H 1.43 Å", "log10_prefactor": 14.1}, {"step": "CH* → C* + H*", "times": "2", "rev-vdW-DF2": [-0.18, 0.76, 6.0, 7.2, 8.1], "r²SCAN+rVV10": [-0.26, 0.78, 5.8, 7.1, 8.0], "optB88-vdW": [-0.19, 0.8, 5.6, 6.9, 7.9], "RPBE": [-0.2, 0.76, 6.0, 7.2, 8.1], "bonds_at_the_saddle": "C–H 1.55 Å", "log10_prefactor": 13.9}, {"step": "2 C* → C2*", "rev-vdW-DF2": [-0.3, 1.32, -0.6, 1.9, 3.6], "r²SCAN+rVV10": [-0.34, 1.4, -1.5, 1.1, 3.0], "optB88-vdW": [-0.32, 1.34, -0.8, 1.7, 3.5], "RPBE": [-0.36, 1.28, -0.1, 2.2, 3.9], "bonds_at_the_saddle": "C–C 1.97 Å", "log10_prefactor": 13.5}, {"step": "2 H* → H2*", "times": "6", "rev-vdW-DF2": [1.09, 1.13, 1.6, 3.8, 5.3], "r²SCAN+rVV10": [1.22, 1.23, 0.1, 2.6, 4.3], "optB88-vdW": [1.1, 1.15, 1.4, 3.6, 5.1], "RPBE": [1.1, 1.13, 1.5, 3.7, 5.2], "bonds_at_the_saddle": "H–H 1.11 Å", "log10_prefactor": 13.7}, {"step": "H2* → H2(g)", "times": "6", "rev-vdW-DF2": [0.44, 0.44, 10.3, 11.0, 11.5], "r²SCAN+rVV10": [0.57, 0.57, 8.9, 9.9, 10.5], "optB88-vdW": [0.41, 0.41, 10.6, 11.3, 11.8], "RPBE": [0.27, 0.27, 12.1, 12.5, 12.8], "log10_prefactor": 14.9}, {"step": "Mo* → Mo(s)", "reaction_energy_eV": {"rev-vdW-DF2": -0.52, "r²SCAN+rVV10": -0.58, "optB88-vdW": -0.5, "RPBE": -0.5}}]}, {"dose": "O2", "sum": "10 O2(g) + 5 C2* → 10 CO2(g)", "steps": [{"step": "O2(g) → O2*", "times": "10", "rev-vdW-DF2": [-3.82, 0.0, 5.2, 5.1, 5.1], "r²SCAN+rVV10": [-3.92, 0.0, 5.2, 5.1, 5.1], "optB88-vdW": [-3.86, 0.0, 5.2, 5.1, 5.1], "RPBE": [-3.13, 0.0, 5.2, 5.1, 5.1]}, {"step": "O2* → 2 O*, with no saddle by assumption", "times": "10", "note": "Many starts of O2* fell apart as they relaxed on the learned potential PET-MAD, so the simulation lets it split and rejoin with no saddle, beside any path that has one. DFT didn't test that.", "reaction_energy_eV": {"rev-vdW-DF2": -4.68, "r²SCAN+rVV10": -4.94, "optB88-vdW": -4.68, "RPBE": -4.44}}, {"step": "C2* + O* → CCO*", "times": "5", "rev-vdW-DF2": [1.62, 1.89, -7.2, -3.7, -1.3], "r²SCAN+rVV10": [1.78, 2.08, -9.2, -5.4, -2.7], "optB88-vdW": [1.64, 1.9, -7.4, -3.8, -1.4], "RPBE": [1.56, 1.85, -6.9, -3.4, -1.0], "bonds_at_the_saddle": "C–O 1.71 Å", "log10_prefactor": 12.9}, {"step": "CCO* → CO* + C*", "times": "5", "rev-vdW-DF2": [0.04, 0.85, 4.3, 5.8, 6.9], "r²SCAN+rVV10": [0.06, 0.98, 2.9, 4.7, 6.0], "optB88-vdW": [0.04, 0.85, 4.3, 5.8, 6.9], "RPBE": [0.0, 0.85, 4.3, 5.9, 6.9], "bonds_at_the_saddle": "C–C 1.98 Å", "log10_prefactor": 13.3}, {"step": "C* + O* → CO*", "times": "5", "rev-vdW-DF2": [1.35, 1.9, -6.9, -3.4, -0.9], "r²SCAN+rVV10": [1.5, 2.06, -8.6, -4.8, -2.1], "optB88-vdW": [1.36, 1.9, -6.9, -3.4, -0.9], "RPBE": [1.21, 1.83, -6.2, -2.8, -0.4], "bonds_at_the_saddle": "C–O 1.81 Å", "log10_prefactor": 13.3}, {"step": "CO* + O* → CO2*", "times": "10", "rev-vdW-DF2": [1.21, 1.62, -5.1, -2.0, 0.1], "r²SCAN+rVV10": [1.28, 1.73, -6.2, -3.0, -0.7], "optB88-vdW": [1.2, 1.6, -4.9, -1.9, 0.2], "RPBE": [1.24, 1.69, -5.8, -2.6, -0.4], "bonds_at_the_saddle": "C–O 1.65 Å", "log10_prefactor": 12.2}, {"step": "CO2* → CO2(g)", "times": "10", "rev-vdW-DF2": [2.07, 2.07, -5.6, -1.8, 0.9], "r²SCAN+rVV10": [2.34, 2.34, -8.4, -4.1, -1.1], "optB88-vdW": [2.05, 2.05, -5.3, -1.5, 1.1], "RPBE": [1.08, 1.08, 5.0, 7.0, 8.3], "log10_prefactor": 16.5}]}]}, "competing_reactions": {"fastest_steps_of_each_reactant_and_ligand": {"MoH2Cp2*": [{"step": "MoH2Cp2* → MoHCp2* + H*", "rev-vdW-DF2": [-1.11, 0.08, 12.9, 12.9, 12.9], "r²SCAN+rVV10": [-1.23, 0.06, 13.0, 13.0, 13.0], "optB88-vdW": [-1.01, 0.16, 11.9, 12.1, 12.2], "RPBE": [-0.83, 0.1, 12.6, 12.6, 12.7], "bonds_at_the_saddle": "Mo–H 2.17 Å", "log10_prefactor": 13.5}, {"step": "MoH2Cp2* → MoH2(Cp)* + (Cp)*", "values": "as above"}, {"step": "MoH2Cp2* → MoH2(cyclo[CCHCHCHCH])(Cp)* + H*", "rev-vdW-DF2": [-1.48, 0.39, 9.5, 9.9, 10.2], "r²SCAN+rVV10": [-1.65, 0.44, 9.0, 9.5, 9.8], "optB88-vdW": [-1.28, 0.57, 7.5, 8.3, 8.8], "RPBE": [-0.88, 0.81, 5.0, 6.2, 7.0], "bonds_at_the_saddle": "C–H 1.58 Å", "log10_prefactor": 13.3}, {"step": "MoH2Cp2* → MoH2Cp2(g)", "rev-vdW-DF2": [4.55, 4.55, -32.3, -23.6, -17.6], "r²SCAN+rVV10": [5.07, 5.07, -37.7, -28.1, -21.4], "optB88-vdW": [4.32, 4.32, -29.7, -21.5, -15.8], "RPBE": [2.2, 2.2, -7.2, -2.9, 0.0], "log10_prefactor": 16.4}], "O2*": [{"step": "O2* → 2 O*", "note": "Its lowest proposed path had no saddle. Any further barrier is the height of a pose on that path over the lowest one.", "rev-vdW-DF2": [-4.68, 0.0, 13.0, 13.1, 13.1], "r²SCAN+rVV10": [-4.94, 0.0, 13.0, 13.1, 13.1], "optB88-vdW": [-4.68, 0.0, 13.0, 13.1, 13.1], "RPBE": [-4.44, 0.0, 13.0, 13.1, 13.1], "log10_prefactor": 13.1}, {"step": "O2* → O2(g)", "rev-vdW-DF2": [3.82, 3.82, -23.7, -16.7, -11.8], "r²SCAN+rVV10": [3.92, 3.92, -24.7, -17.6, -12.6], "optB88-vdW": [3.86, 3.86, -24.1, -17.1, -12.1], "RPBE": [3.13, 3.13, -16.4, -10.7, -6.7], "log10_prefactor": 16.9}], "(Cp)*": [{"step": "(Cp)* → cyclo[CCHCHCHCH]* + H*", "values": "as above"}, {"step": "(Cp)* + O* → cyclo[CCHCHCHCH]* + OH*", "rev-vdW-DF2": [0.5, 1.18, 1.3, 3.3, 4.7], "r²SCAN+rVV10": [0.5, 1.25, 0.5, 2.7, 4.2], "optB88-vdW": [0.49, 1.21, 0.9, 3.0, 4.5], "RPBE": [0.38, 1.09, 2.3, 4.1, 5.4], "bonds_at_the_saddle": "C–H 1.55 Å, H–O 1.20 Å", "log10_prefactor": 13.7}]}, "the_precursor_alone": {"about": "One dose and purge of the precursor on the clean face at 400 °C, in rev-vdW-DF2's simulation.", "gases_given_off_less_taken_up_per_nm2": {"H2(g)": 7.7, "MoH2Cp2(g)": -1.3}, "left_on_each_nm2": {"C2*": 5.4, "C*": 2.0}, "one_of_its_routes": "MoH2Cp2(g) → Mo(s) + 6 H2(g) + 4 C2* + 2 C*", "steps": [{"step": "MoH2Cp2(g) → MoH2Cp2*", "values": "as above"}, {"step": "MoH2Cp2* → MoHCp2* + H*", "values": "as above"}, {"step": "MoHCp2* → MoCp2* + H*", "rev-vdW-DF2": [-0.3, 0.05, 12.5, 12.5, 12.6], "r²SCAN+rVV10": [-0.4, 0.05, 12.5, 12.5, 12.6], "optB88-vdW": [-0.3, 0.04, 12.6, 12.6, 12.6], "RPBE": [-0.33, 0.03, 12.6, 12.6, 12.7], "bonds_at_the_saddle": "Mo–H 2.43 Å", "log10_prefactor": 12.9}, {"step": "MoCp2* → Mo(Cp)* + (Cp)*", "rev-vdW-DF2": [-0.48, 0.27, 10.6, 11.0, 11.3], "r²SCAN+rVV10": [-0.46, 0.29, 10.4, 10.8, 11.2], "optB88-vdW": [-0.51, 0.29, 10.3, 10.8, 11.1], "RPBE": [-0.66, 0.31, 10.2, 10.7, 11.0], "bonds_at_the_saddle": "Mo–C 3.16 Å", "log10_prefactor": 13.4}, {"step": "Mo(Cp)* → Mo(cyclo[CCHCHCHCH])* + H*", "values": "as above"}, {"step": "Mo(cyclo[CCHCHCHCH])* → Mo* + cyclo[CCHCHCHCH]*", "values": "as above"}, {"step": "(Cp)* → cyclo[CCHCHCHCH]* + H*", "values": "as above"}, {"step": "cyclo[CCHCHCHCH]* → CHCHCHCHC*", "times": "2", "values": "as above"}, {"step": "CHCHCHCHC* → CHCHC* + C2H2*", "times": "2", "values": "as above"}, {"step": "CHCHC* → CHC* + CH*", "times": "2", "values": "as above"}, {"step": "C2H2* → CHC* + H*", "times": "2", "values": "as above"}, {"step": "CHC* → C2* + H*", "times": "4", "values": "as above"}, {"step": "CH* → C* + H*", "times": "2", "values": "as above"}, {"step": "2 H* → H2*", "times": "6", "values": "as above"}, {"step": "H2* → H2(g)", "times": "6", "values": "as above"}, {"step": "Mo* → Mo(s)", "values": "as above"}]}, "by_thermodynamics": {"about": "Each reactant's most favourable overall reaction by itself or with the film, whatever its rate, among the calculated solids and this network's gases, by rev-vdW-DF2's free energy at 300 °C.", "MoH2Cp2": {"reaction": "19 Mo(s) + MoH2Cp2(g) → 10 Mo2C(s) + 6 H2(g)", "electronic energy, and free energy at 200, 300 and 400 °C with each gas at 1 bar, in eV": {"rev-vdW-DF2": [-7.08, -11.15, -11.71, -12.3], "r²SCAN+rVV10": [-6.01, -10.07, -10.64, -11.23], "optB88-vdW": [-6.64, -10.7, -11.27, -11.86], "RPBE": [-4.25, -8.32, -8.88, -9.47]}, "agreement": "The functionals agree on the sign at 300 °C, where they differ by up to 2.83 eV, or 27% of its mean size."}, "O2": {"reaction": "Mo(s) + O2(g) → MoO2(s)", "electronic energy, and free energy at 200, 300 and 400 °C with each gas at 1 bar, in eV": {"rev-vdW-DF2": [-6.27, -5.32, -5.13, -4.94], "r²SCAN+rVV10": [-6.48, -5.53, -5.34, -5.15], "optB88-vdW": [-6.56, -5.61, -5.42, -5.23], "RPBE": [-5.19, -4.23, -4.04, -3.86]}, "agreement": "The functionals agree on the sign at 300 °C, where they differ by up to 1.38 eV, or 28% of its mean size."}}, "decomposition_in_the_gas": {"method": "Single points in Gaussian bases in our DFT code, on PBE0-D3(BJ) structures, for the single steps that a search with the learned potential OrbMol-v2 found likeliest. Saddles have transition-state theory's rates, and bonds that break without one a ceiling, from rejoining at every collision. The rates are for 10 Pa of the vapour in 100 Pa of N2, and are forward ones alone, so less is lost where the products rejoin. Surfaces, chains and routes of several steps aren't counted, and can be far faster. Against 5 measured rates of silanes' and aluminium alkyls' eliminations at high pressure, the rates were off by a mean factor of 18.1 in ωB97M-V, 19.8 in PBE0-D3(BJ) and 86.0 in r²SCAN-D4. As free-energy barriers, in ωB97M-V, 8 differences between them of over 0.2 eV (0.68 on average) were 29% off, and 100% had the right sign. So ωB97M-V missed our pass mark (tenfold, with differences under 50% off and 85% right in sign). No transition metal's rate was checked, nor the slowing at low pressure. These rates aren't in the simulation.", "MoH2Cp2": {"fastest_at_400_°C": "MoH2Cp2 → MoCp2 + H2", "doubts": ["Some of these results are doubtful; see the notes after them."], "log10 of a ceiling on the calculated channels' forward rate per second at 200, 300 and 400 °C": {"ωB97M-V": [-1.3, 1.6, 3.7], "PBE0-D3(BJ)": [-1.9, 1.2, 3.3], "r²SCAN-D4": [-2.4, 0.8, 3.0], "ωB97M(2)": [-4.0, -0.6, 1.8]}, "notes_on_the_results": {"doubts": ["The fastest channel, MoH2Cp2 → MoCp2 + H2, needs a change of spin, so its real rate may be lower by many powers of ten.", "CCSD(T)'s barrier of MoH2Cp2 → MoCp2 + H2 isn't given, as its restricted orbitals can't hold opposed spins."]}}, "O2": {"fastest_at_400_°C": "O2 → 2 O", "log10 of a ceiling on the calculated channels' forward rate per second at 200, 300 and 400 °C": {"ωB97M-V": [-48.3, -38.7, -32.0], "PBE0-D3(BJ)": [-49.1, -39.4, -32.5], "r²SCAN-D4": [-51.4, -41.2, -34.1], "ωB97M(2)": [-47.9, -38.4, -31.7], "CCSD(T)": [-45.8, -36.6, -30.2]}}}}, "simulated_growth": {"about": "Simulated every 25 °C. Growth is the metal's atoms a nm² in the last cycle, and counts from 0.15. It's unlimited, as in chemical vapour deposition, if it's over 30 or if a dose of the precursor by itself still deposits over a quarter as much after 200 to 1,900 s of it, on the shared steps, which lack any traps or routes that this cycle's add. That deposit may then still be changing, by tenfold or more. What one reactant deposits otherwise is named at about that share, and etching is a net loss of the metal. Such rates assume an endless supply of gas. Self-limited growth needn't be saturated, since the cycle may clear the residues that stop a reactant by itself. A window is where growth is self-limited, the metal's share of the deposit is within 9 at.% of the film's, the precursor doesn't go on depositing with its residues, and no foreign solid is named. One is named only if it's favoured at the end of every dose (in unlimited growth, of the precursor's), among the elements and the incomplete set of compounds, nearly all binary, that were calculated. The face also has to hold over one atom a nm² of each of its foreign elements, even if only in whole ligands, so a solid may be favoured within a window too. Of several, the one that gains most for each of its atoms is named, though another may be more stable. All four functionals put every checked deposition from a halide, a carbonyl or RuO4 too far uphill, by about half of its enthalpy's mean size, so a lack of growth, or etching, may be false even where they agree.", "doubt": "With O2 or O3 alone, all 12 checked published processes of Co, Cu, Ni and W gave oxides, which can't grow in these cycles, so the growth of metallic Mo is probably false. In the model all sites are alike, and each fragment and top has the best place that was found, so on this face every site can act as the step's edge, and the terraces have no paths of their own. As the precursor lands, a ligand already lets go of much of its hold on the metal, so its binding includes that, and its first barriers aren't those of the whole molecule. Whether a search finds such a form is partly chance, and can make similar precursors' binding differ by over 2 eV. The precursor's carbon has no sink in the model's main runs, so any that stays shuts the face, and limits the growth by assumption. A lack of deposition by the precursor alone, or a window's upper end, is therefore no sign that it's stable. In the other limit, if its carbon can also become graphite with no barrier, which may be too easy, the precursor alone first goes on depositing at 150 °C in rev-vdW-DF2. Only bare C atoms and chains become graphite, so any other fragments can jam the face, and delay that by over 100 K. MoO3 leaves as fast as its vapour pressure in the model allows at 300 to 375 °C in RPBE. That rate is an upper bound, and the pressure can be several powers of ten off, so any etching, onset or end of growth there is unsure. At 100 °C in rev-vdW-DF2 the cycles don't settle, but swing, and their mean is given. Such swings need the model's uniform layer, and may not be real. Up to 400 °C the film is etched as MoO3 in only some functionals (350 to 400 °C in RPBE), so that may be their error. At 350 °C that gas's vapour pressure is about 1e-16 Pa in rev-vdW-DF2, 1e-20 Pa in r²SCAN+rVV10, 1e-17 Pa in optB88-vdW and 1e-5 Pa in RPBE. Near or below the simulated amounts of O*, DFT's layers rebuild the face or react, so their saturation is unsure, and a real face may go on reacting. Whether rev-vdW-DF2 has a window rests on which adsorbates are assumed to crowd each other.", "rev-vdW-DF2": {"outcomes": {"50 to 75 °C": "no growth of Mo, with solid MoO2 favoured", "100 to 275 °C": "self-limited growth, with solid MoO2 favoured", "300 to 650 °C": "self-limited growth"}, "°C": [100, 150, 200, 250, 300, 350, 400], "Mo in a cycle": [0.5, 1.6, 1.9, 2.0, 2.1, 2.1, 2.0], "Mo from the precursor alone, with no sink for its carbon": [0, 0, 0, 0, 0, 0, 0], "Mo from the precursor alone, if its residues can form solids, and its carbon graphite, with no barrier": [0, 3.0, 3.3, 12, 180, 140000, 130000], "where_the_layer_swings_from_cycle_to_cycle_so_that_the_last_ones'_mean_is_given": "100 °C", "C left in broken ligands by its first dose": [15, 16, 16, 16, 15, 13, 13], "at_75_°C_where_the_cycles_give_no_growth": {"left_on_each_nm2": {"O*": 22, "H*": 8.9, "CHCHC*": 2.1, "CCO*": 1.0}}}, "r²SCAN+rVV10": {"outcomes": {"50 to 125 °C": "no growth of Mo, with solid MoO2 favoured", "150 to 325 °C": "self-limited growth, with solid MoO2 favoured", "350 to 650 °C": "self-limited growth"}, "°C": [100, 150, 200, 250, 300, 350, 400], "Mo in a cycle": [0, 1.3, 1.6, 1.9, 1.9, 2.1, 2.2], "Mo from the precursor alone, with no sink for its carbon": [0, 0, 0, 0, 0, 0, 0], "Mo from the precursor alone, if its residues can form solids, and its carbon graphite, with no barrier": [0, 0, 3.0, 3.3, 10, 110, 1100], "C left in broken ligands by its first dose": [15, 16, 16, 16, 15, 14, 13], "at_125_°C_where_the_cycles_give_no_growth": {"left_on_each_nm2": {"O*": 22, "H*": 9.4, "CHCHC*": 3.1, "CCO*": 2.6}, "most_limiting_step": "CCO* → CO* + C*, in the dose and purge of O2. Its barrier on the bare face is 0.98 eV. Made ten times faster both ways, it raises the growth a few cycles later from -2.4e-06 to 0.7, the most of 33 tried that pile up no residue. Over the last 20 of 200 more cycles the mean growth is 0.7 with that haste, and -1.9e-06 without."}}, "optB88-vdW": {"outcomes": {"50 to 125 °C": "no growth of Mo, with solid MoO2 favoured", "150 to 275 °C": "self-limited growth, with solid MoO2 favoured", "300 to 650 °C": "self-limited growth"}, "°C": [100, 150, 200, 250, 300, 350, 400], "Mo in a cycle": [0, 0.28, 2.0, 2.1, 2.1, 2.0, 2.0], "Mo from the precursor alone, with no sink for its carbon": [0.021, 0, 0, 0, 0, 0, 0], "Mo from the precursor alone, if its residues can form solids, and its carbon graphite, with no barrier": [0.0068, 0, 3.0, 3.6, 17, 210, 2000], "C left in broken ligands by its first dose": [10, 16, 16, 16, 16, 16, 15], "at_125_°C_where_the_cycles_give_no_growth": {"left_on_each_nm2": {"O*": 22, "MoO(Cp)*": 2.2, "H*": 1.6, "CHCHC*": 0.1}}}, "RPBE": {"outcomes": {"50 to 225 °C": "no growth of Mo, with solid Mo4O11 favoured", "250 °C": "self-limited growth, with solid Mo4O11 favoured", "275 to 325 °C": "self-limited growth", "350 to 650 °C": "etching"}, "°C": [100, 150, 200, 250, 300, 350, 400], "Mo in a cycle": [0, 0, 0, 1.4, 1.3, -0.81, -1.3], "Mo from the precursor alone, with no sink for its carbon": [0, 0, 0, 0, 0, 0, 0], "Mo from the precursor alone, if its residues can form solids, and its carbon graphite, with no barrier": [0, 0, 0.043, 1.0, 6.6, 67, 500], "C left in broken ligands by its first dose": [12, 12, 13, 12, 12, 12, 12], "at_225_°C_where_the_cycles_give_no_growth": {"left_on_each_nm2": {"MoO3*": 3.7, "MoO(Cp)*": 2.2, "O*": 2.0}, "most_limiting_step": "None was confirmed. Making Mo(cyclo[CCHCHCHCH])(Cp)* → Mo(Cp)* + cyclo[CCHCHCHCH]* ten times faster both ways raises the growth a few cycles later from 5e-07 to 7.8e-07, the most of 1 tried that pile up no residue, but that gain fades. Over the last 20 of 200 more cycles the mean growth is 1.1e-07 with that haste, and 1.1e-07 without. No other step was followed so long."}}, "rev-vdW-DF2, if every adsorbate crowds every other": {"50 to 100 °C": "no growth of Mo, with solid MoO2 favoured", "125 to 250 °C": "no growth of Mo, with solid C favoured", "275 to 650 °C": "no growth of Mo, with solid MoO2 favoured"}}, "one_simulated_cycle": {"about": "Cycle 5 of rev-vdW-DF2's simulation at 350 °C, on each nm². Only the largest amounts are given.", "doses": [{"dose": "MoH2Cp2", "gases_given_off_less_taken_up": {"H2(g)": 12, "CO(g)": 7.6, "MoH2Cp2(g)": -2.1, "CO2(g)": 0.45, "CpH(g)": 0.19}, "left_after_its_purge": {"O*": 12, "C2*": 4.7, "C*": 2.6, "MoO2*": 0.29}}, {"dose": "O2", "gases_given_off_less_taken_up": {"O2(g)": -16, "CO2(g)": 12, "CO(g)": 0.35}, "left_after_its_purge": {"O*": 20, "MoO3*": 0.29}}]}, "simulated_window_up_to_400_°C": {"rev-vdW-DF2": "300 to 400 °C", "r²SCAN+rVV10": "350 to 400 °C", "optB88-vdW": "300 to 400 °C", "RPBE": "275 to 325 °C", "agreement": "All have one, but no temperature is in all of them.", "rev-vdW-DF2, if every adsorbate crowds every other": "none", "rev-vdW-DF2, if the steps whose tops weren't found have no barrier": "300 to 400 °C", "what the precursor's own deposition leaves of each window if its carbon can also become graphite with no barrier": {"rev-vdW-DF2": "none", "r²SCAN+rVV10": "none", "optB88-vdW": "none", "RPBE": "none"}, "caveat": "Within rev-vdW-DF2's window, a long dose of the precursor by itself favours solid C. It might go on decomposing on that solid, which the model can't show, so a real window may end far lower.", "solids_within_a_cycle": "At 350 °C rev-vdW-DF2 favours solid C after MoH2Cp2, by 0.66 eV an atom; and MoO2 after O2, by 1.55 eV an atom. The model keeps such atoms on top, for another dose to remove, so a real film may be less pure, or that solid.", "self-limited growth, without the window's other conditions": {"rev-vdW-DF2": "100 to 400 °C", "r²SCAN+rVV10": "150 to 400 °C", "optB88-vdW": "150 to 400 °C", "RPBE": "250 to 325 °C"}}}